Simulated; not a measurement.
{"formula": "In6Se7", "space_group": "P2_1/m", "property": "point defect", "of": {"defect": "I on Se's site", "site": ["Se", "2e", 0.1637, 0.25, 0.4938]}, "method": {"name": "r²SCAN+rVV10 supercell at one k-point, searched from several starting structures in PBEsol, corrected for its size, and set against HSE06's band edges", "program": "VASP 6.6.1, with our DFT code for the band edges and the permittivity, and pydefect 0.10.1 for the correction", "known_error": "Twenty donors' levels were 0.15 eV from measured ones on average, but the seven deeper than 0.1 eV were 0.4 off and the worst 1.4; formation energies were 0.5 eV off for Schottky and Frenkel pairs, nearly all in halides, and a like calculation of neutral oxygen vacancies was 0.8 eV off; those tests had no host whose gap r²SCAN closes."}, "notes": ["I₂ is taken as no richer than at 1000 K and 1 bar, and all else is at 0 K."], "caution": "Some of these results are doubtful; see the notes after them.", "structure": {"cell": {"a": 9.465, "b": 4.065, "c": 17.705, "beta": 100.79}, "sites": [["In", "2e", 0.0172, 0.25, 0.1048], ["In", "2e", 0.0679, 0.25, 0.6253], ["In", "2e", 0.328, 0.25, 0.967], ["In", "2e", 0.4709, 0.25, 0.7725], ["In", "2e", 0.6471, 0.25, 0.4529], ["In", "2e", 0.8187, 0.25, 0.6873], ["Se", "2e", 0.1218, 0.25, 0.8412], ["Se", "2e", 0.1637, 0.25, 0.4938], ["Se", "2e", 0.2429, 0.25, 0.2262], ["Se", "2e", 0.5307, 0.25, 0.0933], ["Se", "2e", 0.5559, 0.25, 0.5926], ["Se", "2e", 0.7539, 0.25, 0.3192], ["Se", "2e", 0.8303, 0.25, 0.9674]], "relaxed_in": "r²SCAN+rVV10", "starting_structure": "a calculated one from the Materials Project"}, "values": {"host_band_gap_eV": 0.31, "stable_charges": [1, 0], "further_charges_may_be_stable": true, "transition_levels": [{"charges": "+1/0", "above_valence_band_eV": 0.3, "below_conduction_band_eV": 0.0, "kind": "shallow donor"}], "formation_energy_with_fermi_level_at_valence_band_top_eV": {"+1": 0.67, "0": 0.97}, "formation_energy_with_fermi_level_in_mid_gap_eV": 0.82, "growth_for_these_energies": {"favours_the_defect": "most", "chemical_potentials_from_elements_at_0_K_eV": {"I": -1.06, "Se": -0.75}, "in_equilibrium_with": ["the phases into which the crystal would decompose, in its place", "I₂ gas at 1000 K and 1 bar", "solid InSe from the Materials Project"]}}, "ground_state": {"method": "r²SCAN+rVV10", "program": "our DFT code", "energy_above_hull_meV_per_atom": 16, "magnetic_order": "none"}, "notes_on_the_results": {"notes": ["Charges from +1 to −1 were calculated, in a supercell of 78 atoms whose images lie 9.5 Å apart. There, at one mean-value k-point, away from Γ, VASP relaxed ten defect structures with PBEsol, and then, with r²SCAN+rVV10, the best at each charge that the defect held. A relaxation stops, often at its first step in the second functional, once it is predicted to gain under 4 meV more in the first or 8 meV in the second, and that gain is counted. One that runs out of steps may have up to 50 meV left. The size correction (after Kumagai and Oba) uses a static permittivity of 24 to 55 by axis, from our DFT code's perturbation theory with r²SCAN. That functional gives this crystal a direct gap of only 0.06 eV, so the permittivity is a rough one, from a coarse k-mesh that avoids the points of high symmetry. Of three sites it is on the one that is lowest at a charge of +1, by 0.01 and 0.06 eV in PBEsol. Its other charges were started only there, and on another site its levels may differ. Of the seven sites that Se has, only three were calculated.", "Aligned by the mean electrostatic potential, HSE06's valence-band top lies 0.14 eV below r²SCAN+rVV10's, and its conduction-band bottom 0.14 eV above r²SCAN+rVV10's, whose gap is 0.03 eV with the supercell's settings. Since its bands meet or nearly do, r²SCAN+rVV10's edges needn't be the same states as HSE06's, so whatever rests on them is rough. Unless it is said below, a deep level stays put while those edges move, so its depth changes by that edge's shift.", "The level (+1/0) is shallow: no deeper state of its electron was found by a search that began in PBEsol, and a hydrogen-like model with a calculated band mass of 0.28 free-electron masses binds it by under 0.01 eV.", "At a charge of +1, it has 5 In at 3.01 to 3.53 Å and 1 Se at 3.64 Å, where Se had 5 In at 2.65 to 3.41 Å and 1 Se at 3.75 Å.", "These energies put the crystal 16 meV per atom above its competing phases of other formulas, which is within the functional's error, so it is taken as level with them, which narrows the chemical potentials' range or fixes them.", "At a charge of −1 the extra electrons spread widely from each of the search's usual starting structures that settled in PBEsol, whose conduction band lies too low. So four distorted starting structures were relaxed again at a k-point where that band lies 0.38 eV higher. None gave a settled structure with those electrons localised in the gap. A DX centre isn't ruled out.", "With so narrow a gap in r²SCAN the bands are far from parabolic, so the band mass is rough, and so is a shallow level's depth. Only the nearest neighbours are listed, so longer bonds may be left out.", "The remaining notes are on the crystal's structure and ground state.", "The ground state's bands, in r²SCAN+rVV10, touch or overlap only slightly, and that functional can close a real gap."]}, "run_times": {"this_property": ["Our DFT code, r²SCAN single point (26 atoms, 16 k-points): 12 s on 4 vCPUs (AMD EPYC 9R05).", "Our DFT code, r²SCAN single point (26 atoms, 60 k-points): 17 s on 16 vCPUs (AMD EPYC).", "Our DFT code, r²SCAN single point with band energies, 4 runs (26 atoms): from 14 s (36 k-points, bands at 22 k-points) to 46 s (36 k-points, bands at 113 k-points) on 16 vCPUs (AMD EPYC), summing to 98 s.", "Our DFT code, HSE06 single point with band energies, 2 runs (26 atoms, 18 k-points): 5.1 min (bands at 5 k-points) and 6.7 min (bands at 2 k-points) on 32 vCPUs (AMD EPYC).", "Our DFT code, r²SCAN DFPT permittivity and Born charges with their ground state (26 atoms, 18 k-points): 13 min on 16 vCPUs (AMD EPYC).", "Our DFT code, r²SCAN DFPT Γ-point phonons with their ground state (26 atoms, 18 k-points): 97 min on 16 vCPUs (AMD EPYC).", "pydefect, finite-size charge corrections, 9 runs: 2 to 3 s each on 4 vCPUs (AMD EPYC), summing to 22 s.", "Its runs, timed or not, include those on the perfect crystal, and any on an element, but not those behind its hull of competing phases."]}}